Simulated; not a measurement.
{"formula": "MgZnS2", "space_group": "Cm", "property": "band gap", "method": {"name": "HSE06, without phonons or spin–orbit coupling, but for the values that name the coupling", "program": "dft", "known_error": "In our tests on 150 semiconductors to which it gave 1 to 4 eV, HSE06 missed the measured gap by 0.3 eV on average, and was up to about 1 eV too narrow in ionic ones."}, "structure": {"cell": {"a": 14.416, "b": 3.909, "c": 6.788, "beta": 117.96}, "sites": [["Mg", "2a", 0, 0, 0], ["Mg", "2a", 0.2449, 0, 0.9081], ["Zn", "2a", 0.494, 0, 0.4919], ["Zn", "2a", 0.7488, 0, 0.4172], ["S", "2a", 0.0535, 0, 0.7088], ["S", "2a", 0.3083, 0, 0.3136], ["S", "2a", 0.5636, 0, 0.2397], ["S", "2a", 0.8093, 0, 0.8012]], "relaxed_in": "r²SCAN", "starting_structure": "a calculated one from the Alexandria database"}, "values": {"band_gap_eV": 3.84, "gap_type": "direct", "valence_top_at": "Γ", "conduction_bottom_at": "Γ", "least_direct_gap_eV": 3.84, "band_gap_with_spin_orbit_eV": 3.82}, "ground_state": {"method": "r²SCAN", "program": "dft", "energy_above_hull_meV_per_atom": 28, "band_gap_eV": 3.25, "magnetic_order": "none"}, "notes_on_the_results": {"notes": ["The gap with spin–orbit coupling is HSE06's, less the 0.02 eV that the coupling takes from the gap in r²SCAN on this structure."]}, "run_times": {"this_property": ["HSE06 single point with band energies (8 atoms, 36 k-points, bands at 2 k-points): 12 s on 16 vCPUs (AMD EPYC).", "r²SCAN+SOC single point with band energies (8 atoms, 60 k-points, with a search for the band edges over many further k-points): 25 s on 16 vCPUs (AMD EPYC).", "Together these used 9.9 vCPU-minutes.", "Of these, the runs added for a study of the band edges with spin–orbit coupling (methods run: r²SCAN+SOC) used 6.7 vCPU-minutes.", "A calculation may also rest on runs that weren't added for it."]}}